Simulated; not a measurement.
{"formula": "Nd3MnGaS7", "space_group": "P6_3", "property": "piezoelectric response", "method": {"name": "r²SCAN, from the Berry phases and stresses of strained cells, the Born charges and the vibrations at Γ, at 0 K, with those charges from Berry phases, and with the electronic permittivity in HSE06, in its magnetic order", "program": "our DFT code", "known_error": "In our tests of r²SCAN on three crystals like wurtzite, d₃₃ was 2 to 20% from the measured one, and a soft crystal's coefficients, or those whose electrons' and atoms' parts largely cancel, can be much further off; none of those tests used our PAW files with 4f in the core or was on a magnet."}, "notes": ["The coefficients are the independent ones of one domain, in Voigt's notation, with x along a and y in the plane of a and b. e is for a held strain, and d for a free crystal. Both change sign in the inverted crystal.", "The remaining notes are on the crystal's structure and ground state.", "Nd is calculated as trivalent, with its 4f electrons held in the core, so their moment and levels are left out. Its PAW file is pslibrary's, regenerated with an added f projector that was set by agreement with VASP.", "r²SCAN can choose the wrong magnetic order, or give one to a crystal that really has none."], "caution": "Some of these results are doubtful; see the notes after them.", "structure": {"cell": {"a": 10.011, "c": 6.154}, "sites": [["Nd", "6c", 0.1483, 0.3772, 0], ["Mn", "2a", 0, 0, 0.3019], ["Ga", "2b", "1/3", "2/3", 0.4212], ["S", "2b", "1/3", "2/3", 0.7854], ["S", "6c", 0.0963, 0.2375, 0.5658], ["S", "6c", 0.0953, 0.5754, 0.2711]], "relaxed_in": "r²SCAN", "starting_structure": "a calculated one from the Materials Project"}, "values": {"largest_longitudinal_e_C_per_m2": 1.61, "largest_longitudinal_d_pC_per_N": 42.0, "largest_shear_d_pC_per_N": 44.1, "size_of_hydrostatic_d_pC_per_N": 12.5, "largest_longitudinal_g_mV_m_per_N": 177, "largest_thickness_coupling_k2_percent": 17.8, "largest_shear_thickness_coupling_k2_percent": 16.0, "largest_clamped_film_e31f_C_per_m2": 1.2, "largest_harvesting_figure_GPa": 7.1, "e_C_per_m2": {"e14": -0.04, "e15": 0.08, "e31": 0.12, "e33": -1.61}, "d_pC_per_N": {"d14": -1.0, "d15": 2.0, "d31": 14.8, "d33": -42.0}, "elastic_constants_GPa": {"C11": 111, "C12": 35.5, "C13": 48.4, "C33": 72.3, "C44": 39.6}}, "ground_state": {"method": "r²SCAN", "program": "our DFT code", "energy_above_hull_meV_per_atom": 0, "magnetic_order_without_4f_moments": "antiferromagnetic"}, "notes_on_the_results": {"notes": ["Perturbation theory here doesn't take r²SCAN with spin, so the electronic permittivity, on which k² and g rest in part, is HSE06's. The field's k-mesh was a little too coarse. So HSE06's response is corrected by half of the change that PBEsol+U shows from that mesh to a converged one, since HSE06's electronic permittivity changed by about that share in our tests. Uncorrected, the mean electronic permittivity is 6.35. In our tests HSE06's electronic permittivity was 5% below the measured one in MnO, and 7 to 25% below PBEsol+U's in four oxides.", "The longitudinal e is largest in size along c, at −1.61 C/m². Of that, −0.16 comes from the electrons with the atoms held, and −1.45 from the atoms' shifts, to which the vibration at 152 cm⁻¹ (46% S, 33% Nd and 18% Mn, by kinetic energy) gives −1.20.", "A plate's most nearly longitudinal thickness vibration has a coupling k² of up to 17.8%, with the plate's normal along c. Along it, the static permittivity with the cell held is 18.8, and the stiffness against stretching is 72 GPa. A shear thickness vibration's k² is up to 16.0%, with the normal along any direction 33° from c. Its motion is along (x, y, z) = (0.75, 0.01, −0.67) if the normal lies between x and z, with an e of 0.80 C/m² in size and a stiffness at zero field of 21.5 GPa. The static permittivity along that normal is 17.8.", "In a film that its substrate holds in the plane, the transverse coefficient e₃₁,f, which is the charge on its faces for a stretch in the plane, is up to 1.20 C/m² in size, with the film's normal along c. With that normal, e₃₁,f is +1.20 C/m² for any stretch in the plane. Of the +1.20, +0.14 comes from the electrons with the atoms held, and +1.06 from the atoms' shifts, to which the vibration at 152 cm⁻¹ (46% S, 33% Nd and 18% Mn, by kinetic energy) gives +0.73. The harvesting figure e₃₁,f²/ε is up to 7.1 GPa, with the normal along c, where the film's relative permittivity is 22.8.", "In size, the largest longitudinal d is 42.0 pC/N, along c. The largest voltage coefficient g of a plate with electrodes on its faces, which is d over the free crystal's permittivity, both along its normal, is 177 mV m/N, along c. The largest shear coefficient of any cut is 44.1 pC/N in size, with the field along any direction 35° from c, and the shear in a plane that contains the field. The hydrostatic coefficient, which is the polarisation that an equal pressure on all sides gives, is 12.5 pC/N in size. For a field along the polar axis, in whichever sense gives the larger result, the least of the three principal strain coefficients is −14.8 pC/N.", "A comparison in PBEsol, with a U of 3.9 eV on Mn, on the crystal relaxed again, gave no result. One of its runs stopped before its end. That relaxation, and any run in PBEsol with phonons or Berry phases, count in this record's times, but not in its values.", "The remaining notes are on the crystal's structure and ground state.", "Without a U, the gap in r²SCAN of a compound with moments on an open d shell can be several times too narrow."]}, "run_times": {"this_property": ["Our DFT code, r²SCAN finite-difference Γ-point phonons with their ground state (24 atoms, 45 k-points, spin-polarised): 25 min on 16 vCPUs (AMD EPYC).", "Our DFT code, r²SCAN single point with Berry-phase polarisation, 30 runs (24 atoms, spin-polarised): from 24 s (45 k-points) to 1.7 min (96 k-points) on 16 vCPUs (AMD EPYC), summing to 23 min.", "Our DFT code, HSE06 single point (24 atoms, 12 k-points, spin-polarised): 4.5 min on 16 vCPUs (AMD EPYC).", "Our DFT code, HSE06 DFPT permittivity and Born charges with their ground state (24 atoms, 12 k-points, spin-polarised): 27 min on 32 vCPUs (AMD EPYC).", "Our DFT code, PBEsol+U single point (24 atoms, 36 k-points, spin-polarised): 65 s on 4 vCPUs (AMD EPYC).", "Our DFT code, PBEsol+U single point, 2 runs (24 atoms, 96 k-points, spin-polarised): 33 to 40 s each on 16 vCPUs (AMD EPYC).", "Our DFT code, PBEsol+U single point with band energies, 8 runs (24 atoms, 96 k-points, spin-polarised): from 47 s (bands at 25 k-points) to 1.9 min (bands at 98 k-points) on 16 vCPUs (AMD EPYC), summing to 11 min.", "Our DFT code, PBEsol+U DFPT permittivity and Born charges with their ground state (24 atoms, 12 k-points, spin-polarised): 1.8 min on 16 vCPUs (AMD EPYC).", "Our DFT code, PBEsol+U DFPT permittivity and Born charges with their ground state (24 atoms, 45 k-points, 288-point k-mesh for the field's response in a reduced basis, spin-polarised): 10 min on 32 vCPUs (Intel Xeon).", "Our DFT code, PBEsol+U relaxation (24 atoms, 36 k-points, spin-polarised, 8 steps): 2.4 min on 16 vCPUs (AMD EPYC).", "Our DFT code, PBEsol+U DFPT Γ-point phonons, permittivity and Born charges with their ground state, unfinished (24 atoms, 45 k-points, spin-polarised): 94 min on 16 vCPUs (AMD EPYC).", "Together these used 64 vCPU-hours."]}}